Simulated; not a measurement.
{"formula": "Ti2VTe6", "space_group": "C2/m", "property": "altermagnetism and spin splitting", "method": {"name": "r²SCAN+rVV10", "program": "dft", "known_error": "Its classing of a given order agreed with a second analysis for all 137 antiferromagnets in our tests, so it is as sure as the calculated order and structure."}, "notes": ["The values leave out spin–orbit coupling.", "The remaining notes are on the crystal's structure and ground state.", "r²SCAN+rVV10 can give a metal moments that are too large, or that the real one lacks, and can choose the wrong order."], "values": {"is_altermagnet": false, "largest_spin_moment_within_a_sphere_μB": 1.77}, "structure": {"cell": {"a": 14.69, "b": 3.738, "c": 9.301, "beta": 109}, "sites": [["Ti", "4i", 0.3369, 0, 0.6724], ["V", "2a", 0, 0, 0], ["Te", "4i", 0.023, 0, 0.307], ["Te", "4i", 0.3066, 0, 0.36], ["Te", "4i", 0.3594, 0, 0.9759]], "relaxed_in": "r²SCAN+rVV10", "starting_structure": "a calculated one from the Alexandria database"}, "ground_state": {"method": "r²SCAN+rVV10", "program": "dft", "energy_above_hull_meV_per_atom": 28, "magnetic_order": "antiferromagnetic"}, "notes_on_the_results": {"notes": ["In the calculated order, spins are parallel out to 7.48 Å, and opposed in all of the V–V pairs at 7.58 Å and in all at 9.24 Å. The real crystal's pattern can be another.", "It isn't an altermagnet, since a translation takes one spin's atoms to the other's, which makes the two spins' bands the same at every k-point. None of the orders that were searched is one."]}}